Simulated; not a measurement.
{"formula": "Ce7CoBr12", "space_group": "P1", "property": "a calculation that gave no result", "of": {"calculation": "a fit to the energies of spin orders", "settings": {"transition": "Curie"}}, "method": {"name": "a fit to the energies of spin orders, for the crystal as relaxed in r²SCAN+rVV10", "program": "The DFT code for the ground state"}, "notes": ["The remaining notes are on the crystal's structure and ground state.", "The crystal's structure is within 0.1 Å of space group P-1.", "r²SCAN leaves the 4f electron of trivalent Ce at the Fermi level, which can make an insulator a metal. A partly filled 4f shell has several states in r²SCAN, and a calculation can end in one that is up to 0.1 eV per atom above the lowest.", "Beside the open 4f shell of trivalent Ce, Eu or Yb, the gap in r²SCAN+rVV10 usually opens at the 4f levels, and was 4 to 8 times too narrow in our tests on five oxides.", "r²SCAN+rVV10 can choose the wrong magnetic order, or give one to a crystal that really has none."], "caution": "Some of these results are doubtful; see the notes after them.", "structure": {"cell": {"a": 9.275, "b": 9.298, "c": 9.481, "alpha": 108.27, "beta": 107.7, "gamma": 106.97}, "sites": [["Ce", "1a", 0, 0, 0], ["Ce", "1a", 0.0714, 0.1906, 0.7022], ["Ce", "1a", 0.2754, 0.9076, 0.7772], ["Ce", "1a", 0.4582, 0.373, 0.1657], ["Ce", "1a", 0.6415, 0.8363, 0.5495], ["Ce", "1a", 0.8439, 0.5546, 0.6248], ["Ce", "1a", 0.9188, 0.747, 0.33], ["Co", "1a", 0.9588, 0.8724, 0.662], ["Br", "1a", 0.0377, 0.0967, 0.3562], ["Br", "1a", 0.1108, 0.3621, 0.0565], ["Br", "1a", 0.1853, 0.5553, 0.7366], ["Br", "1a", 0.2756, 0.7994, 0.441], ["Br", "1a", 0.352, 0.0231, 0.1432], ["Br", "1a", 0.4403, 0.2658, 0.822], ["Br", "1a", 0.4753, 0.4797, 0.509], ["Br", "1a", 0.5672, 0.7223, 0.1847], ["Br", "1a", 0.6423, 0.9472, 0.8864], ["Br", "1a", 0.7304, 0.1895, 0.5902], ["Br", "1a", 0.8069, 0.3849, 0.2717], ["Br", "1a", 0.8815, 0.6504, 0.973]], "relaxed_in": "r²SCAN+rVV10", "starting_structure": "a calculated one from the Alexandria database"}, "ground_state": {"method": "r²SCAN+rVV10", "program": "dft", "energy_above_hull_meV_per_atom": 18, "magnetic_order": "ferrimagnetic"}, "notes_on_the_results": {"notes": ["Those differ slightly, which adds to the error of any difference between the runs, and can by itself fail a check.", "The calculation in r²SCAN+rVV10 gave no ordering temperature. The couplings were to be fitted to the energies of collinear orders. 15 runs were made, in cells of up to 20 atoms, of which 8 are left out, for moments that changed their sizes or directions. The k-meshes have 36 points. That leaves too few to fix the couplings, so there are no values. Spins that turn over or change size with their order don't follow a Heisenberg model.", "The remaining notes are on the crystal's structure and ground state.", "The crystal's relaxation began in space group R-3 with 20 atoms in the primitive cell, and didn't keep that symmetry."]}, "run_times": {"this_calculation": ["r²SCAN+rVV10 single point, 14 runs (20 atoms, 36 k-points, spin-polarised): 46 s to 2.2 min each on 16 vCPUs, summing to 18 min.", "r²SCAN+rVV10 single point (20 atoms, 36 k-points, spin-polarised): 18 min on 16 vCPUs (AMD EPYC).", "Together these used 9.7 vCPU-hours."]}}